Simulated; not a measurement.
{"formula": "BaNdSn2S6", "space_group": "Pmc2_1", "property": "surface energy and band edges", "of": {"face": "(0 2 1)", "terminations": ["SnS, with BaS at 0.52 Å beneath it as cut", "S, with Ba at 0.36 Å beneath it as cut"]}, "method": {"name": "r²SCAN on a slab", "program": "our DFT code"}, "notes": ["The slab's two sides differ, so its energy and stress are their means, and any pair of numbers is in the order of the terminations.", "The slab is bare and stoichiometric. A learned potential (PET-OMat) chose its cut.", "The values leave out spin–orbit coupling.", "The remaining notes are on the crystal's structure and ground state.", "Nd is calculated as trivalent, with its 4f electrons held in the core, so their moment and levels are left out. Its PAW file is pslibrary's, regenerated with an added f projector that was set by agreement with VASP.", "The ground state's values with spin–orbit coupling are our DFT code's without it, plus the changes that VASP finds in r²SCAN, since our DFT code can't add it with our PAW files that hold 4f electrons in the core."], "caution": "Some of these results are doubtful; see the notes after them.", "structure": {"cell": {"a": 4.021, "b": 20.205, "c": 12.032}, "sites": [["Ba", "2a", 0, 0.0792, 0], ["Ba", "2a", 0, 0.3644, 0.4365], ["Nd", "2a", 0, 0.1216, 0.365], ["Nd", "2a", 0, 0.4197, 0.059], ["Sn", "2a", 0, 0.2517, 0.776], ["Sn", "2b", 0.5, 0.0901, 0.6748], ["Sn", "2b", 0.5, 0.2496, 0.1852], ["Sn", "2b", 0.5, 0.4238, 0.7349], ["S", "2a", 0, 0.0149, 0.7397], ["S", "2a", 0, 0.1653, 0.6028], ["S", "2a", 0, 0.2582, 0.0645], ["S", "2a", 0, 0.4924, 0.78], ["S", "2b", 0.5, 0.043, 0.4779], ["S", "2b", 0.5, 0.1228, 0.1875], ["S", "2b", 0.5, 0.1593, 0.8472], ["S", "2b", 0.5, 0.2317, 0.3867], ["S", "2b", 0.5, 0.3181, 0.6357], ["S", "2b", 0.5, 0.3639, 0.9157], ["S", "2b", 0.5, 0.3726, 0.2206], ["S", "2b", 0.5, 0.4761, 0.539]], "relaxed_in": "r²SCAN", "starting_structure": "a measured one from the Crystallography Open Database", "slab": {"atoms": 120, "thickness_A": 23.2, "surface_cell": {"a": 4.02, "b": 31.42, "gamma": 90.0}}}, "values": {"mean_surface_energy_J_per_m2": null, "ionisation_energy_eV": null, "electron_affinity_eV": null}, "ground_state": {"method": "r²SCAN", "program": "our DFT code", "energy_above_hull_meV_per_atom": 0, "magnetic_order_without_4f_moments": "none"}, "notes_on_the_results": {"notes": ["As cut, the slab has an electric field inside, from a polar cut or from charge that passes between its sides, and it wasn't relaxed. Another termination of this face needn't have one. Such a field tilts a slab's levels, and makes its energy depend on its thickness. So its figures are unreliable, and none is given as a value.", "The cut breaks 11.1 Ba–S (3.15 to 3.70 Å), 3.2 Sn–S (2.45 to 2.58 Å) and 1.6 Nd–S (3.14 to 3.20 Å) bonds per nm², for the two new faces together.", "The remaining notes are on the crystal's structure and ground state.", "At its size, the gap in r²SCAN is typically 20 to 40% too narrow, by our tests, and can be under half the real one."], "on_the_method": {"known_error": "None applies, since it gives no value."}}, "run_times": {"this_property": ["The learned potential PET-OMat, first guess at the structure, which DFT may not use (40 atoms): 9 s on 4 vCPUs (AMD EPYC).", "The learned potential PET-OMat, screening and relaxations of candidate slabs, 6 runs: from 7 s (at most 128 atoms) to 10 min (at most 128 atoms, 12 faces) on 16 vCPUs (AMD EPYC), summing to 20 min.", "Our DFT code, r²SCAN relaxation in a fixed cell, 5 runs (cell with vacuum): from 27 s (40 atoms, 12 k-points, 6 steps) to 16 min (160 atoms, 9 k-points, 7 steps) on 16 vCPUs, summing to 32 min.", "Our DFT code, r²SCAN single point, 26 runs: from 36 s (40 atoms, 42 k-points) to 25 min (120 atoms, 28 k-points, cell with vacuum) on 16 vCPUs (Intel Xeon), summing to 2.7 h.", "Our DFT code, r²SCAN single point (40 atoms, 8 k-points, cell with vacuum): 77 s on 4 vCPUs (Intel Xeon).", "Our DFT code, r²SCAN single point, 4 runs (cell with vacuum): from 13 min (160 atoms, 28 k-points) to 32 min (240 atoms, 15 k-points) on 32 vCPUs (Intel Xeon), summing to 90 min.", "Our DFT code, r²SCAN single point with band energies, 2 runs: 32 s (40 atoms, 24 k-points, bands at 1 k-point) and 5.2 min (80 atoms, 21 k-points, bands at 21 k-points, cell with vacuum) on 16 vCPUs (Intel Xeon).", "Our DFT code, HSE06 single point, 2 runs: 3.7 min (40 atoms, 6 k-points) and 3.2 h (80 atoms, 5 k-points, cell with vacuum) on 32 vCPUs (Intel Xeon).", "Our DFT code, HSE06 single point (40 atoms, 8 k-points, cell with vacuum): 31 min on 16 vCPUs (Intel Xeon).", "Together these used 220 vCPU-hours.", "These runs were for 8 cuts of its faces together."]}}